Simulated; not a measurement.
{"formula": "C5H3N3OS", "space_group": "C2/c", "property": "Bader charges", "method": {"name": "r²SCAN+rVV10, with Bader's analysis of the density", "program": "our DFT code", "known_error": "In our tests on over 100 crystals, our DFT code's and VASP's mean charges of an element differed by 0.01 e in the median, and by about 0.3 e at most, in perchlorates, where our DFT code's match a calculation with all the electrons."}, "notes": ["Sites are numbered by element in the order of the structure's list, and are given only where an element's atoms differ by 0.05 e or more.", "A Bader charge is not an oxidation state: in a salt it's usually smaller, and in an alloy it also counts how the atoms share the space.", "Our own script averages the atoms' charges, and gives any maximum of the density on a bond between two like atoms of a non-metal or metalloid to those atoms.", "The remaining notes are on the crystal's structure and ground state.", "In a crystal of molecules, the gap in r²SCAN+rVV10 was typically 35 to 45% narrower than by G₀W₀ in our tests."], "structure": {"cell": {"a": 12.229, "b": 6.141, "c": 16.308, "beta": 95.8}, "sites": [["C", "8f", 0.1239, 0.1042, 0.0033], ["C", "8f", 0.1329, 0.0318, 0.9199], ["C", "8f", 0.1375, 0.0055, 0.27], ["C", "8f", 0.1477, 0.1811, 0.3961], ["C", "8f", 0.1499, 0.2018, 0.3106], ["H", "8f", 0.1353, 0.0244, 0.7045], ["H", "8f", 0.1564, 0.3148, 0.4395], ["H", "8f", 0.16, 0.3543, 0.2794], ["O", "8f", 0.1304, 0.0138, 0.5636], ["N", "8f", 0.0965, 0.4899, 0.1386], ["N", "8f", 0.1013, 0.4072, 0.0776], ["N", "8f", 0.1054, 0.334, 0.0072], ["S", "8f", 0.1232, 0.2046, 0.836]], "relaxed_in": "r²SCAN+rVV10", "starting_structure": "a measured one from the Crystallography Open Database"}, "values": {"mean_charges_e": {"C": 0.19, "H": 0.12, "O": -1.21, "N": -0.14, "S": 0.33}, "charges_of_unlike_sites_e": {"C1": 1.42, "C2": -0.22, "C3": -0.29, "C4": 0.0, "C5": 0.02, "H1": 0.16, "H2": 0.11, "H3": 0.09, "N1": 0.17, "N2": -0.15, "N3": -0.44}, "mean_basin_volumes_Å3": {"C": 10.2, "H": 5.8, "O": 18.4, "N": 13.8, "S": 24.3}}, "ground_state": {"method": "r²SCAN+rVV10", "program": "our DFT code", "energy_above_hull_meV_per_atom": 389, "magnetic_order": "none"}, "notes_on_the_results": {"notes": ["The remaining notes are on the crystal's structure and ground state.", "Its volume ends 5% smaller than in the measured structure from which it began. The calculation leaves out thermal and zero-point expansion."]}, "run_times": {"this_property": ["Our DFT code, r²SCAN+rVV10 single point with Bader charges (52 atoms, 72 k-points): 24 s on 16 vCPUs (AMD EPYC)."]}}